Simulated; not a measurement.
{"formula": "TiAlB4", "space_group": "Immm", "property": "orbital make-up of the electronic states", "method": {"name": "r²SCAN, with Löwdin's projections of the states", "program": "our DFT code", "known_error": "In our tests on 61 crystals, our DFT code and VASP agreed within 0.05 eV on a centre and 1 point on a share nine times in ten, but another choice of orbitals often changes a share by 10 to 60% of itself, and typically moves a centre by 0.1 eV, or by 0.3 for an early metal's d and 0.7 for a metal's p."}, "notes": ["Our DFT code projects the states on free atoms' orbitals, made orthogonal by Löwdin's method, and our own script averages over energy, so counts and shares are approximate.", "A shell's centre is the mean energy of the middle 80% of its filled states, over all its element's atoms, and its marks are the means around their 10% and 90% points. Its count includes its share of the bonds, so a formally empty shell has one too.", "Energies are from the Fermi level, and states are counted down to −17 eV. A shell may have gaps between its marks, so its centre is a mean and needn't be a level. Weight in a distant band can pull a mark far out, and the centre too.", "Densities of states are of both spins, and are converged to about 5%, except beside narrow peaks and in dips. Those at the Fermi level are averaged over about 0.1 eV, so beside a steep edge they take in its tail.", "The rest of the states lies in shells that aren't named, such as most elements' outer s, or in no orbital, as between the atoms. Most metals' empty p shells aren't projected on, so their neighbours' counts and shares take in part of that weight."], "values": {"filled_shells": {"Ti 3d": {"electrons_per_atom": 2.9, "centre_eV": -2.98, "lower_mark_eV": -8.2, "upper_mark_eV": -0.5}, "Al 3p": {"electrons_per_atom": 1.4, "centre_eV": -8.06, "lower_mark_eV": -13.4, "upper_mark_eV": -2.9}, "B 2p": {"electrons_per_atom": 2.7, "centre_eV": -5.42, "lower_mark_eV": -10.6, "upper_mark_eV": -2.0}}, "states_at_the_fermi_level_per_eV_per_atom": 0.2, "mean_states_per_eV_per_atom_in_ranges_from_the_fermi_level": {"−1.5 to 0 eV": 0.21, "−0.3 to 0 eV": 0.18, "0 to 0.3 eV": 0.19, "0 to 1.5 eV": 0.22}, "shares_at_the_fermi_level_percent": {"Ti 3d": 57, "B 2p": 32, "Al 3p": 2, "the rest": 8}, "states_at_the_fermi_level_per_eV_per_atom_of_its_element": {"Ti 3d": 0.69, "Al 3p": 0.029, "B 2p": 0.097}}, "structure": {"cell": {"a": 3.003, "b": 5.163, "c": 6.573}, "sites": [["Ti", "2a", 0, 0, 0], ["Al", "2c", 0.5, 0.5, 0], ["B", "8l", 0, 0.3337, 0.2509]], "relaxed_in": "r²SCAN", "starting_structure": "a calculated one from the Alexandria database"}, "ground_state": {"method": "r²SCAN", "program": "our DFT code", "energy_above_hull_meV_per_atom": 56, "magnetic_order": "none"}, "notes_on_the_results": {"notes": ["Within 1.5 eV of the Fermi level the density of states, per eV and atom and averaged over about 0.1 eV, is highest (0.43) at the upper end of that range. Within 1.5 eV of the Fermi level it is lowest (0.14) at +0.70 eV."]}, "run_times": {"this_property": ["Our DFT code, r²SCAN single point with density of states (6 atoms, 14×14×14 k-mesh, 25×25×25 k-mesh for the density of states): 15 s on 16 vCPUs (AMD EPYC)."]}}